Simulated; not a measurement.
{"formula": "GaV2O5", "space_group": "C2/c", "property": "altermagnetism and spin splitting", "method": {"name": "r²SCAN+U (U = 1 eV on V)", "program": "dft", "known_error": "Its classing of a given order agreed with a second analysis for all 137 antiferromagnets in our tests, and r²SCAN overstated the largest splitting by 40% in the one metal that we set against photoemission (Yang et al., arXiv:2405.12575)."}, "notes": ["A mean splitting is over a k-mesh with points where symmetry allows no splitting, which in our tests made it typically 5% too low, and can hide most of a small one.", "The remaining notes are on the crystal's structure and ground state.", "In our tests on oxides, the gap in r²SCAN with a U missed measured ones by 0.5 eV on average, and was about as often too wide as too narrow.", "r²SCAN+U can choose the wrong magnetic order, or give one to a crystal that really has none."], "structure": {"cell": {"a": 7.597, "b": 7.853, "c": 7.428, "beta": 121.1}, "sites": [["Ga", "4e", 0, 0.3705, 0.25], ["V", "4a", 0, 0, 0], ["V", "4c", 0.25, 0.25, 0], ["O", "4e", 0, 0.8911, 0.25], ["O", "8f", 0.0363, 0.2452, 0.0691], ["O", "8f", 0.2189, 0.488, 0.8883]], "relaxed_in": "r²SCAN+U (U = 1 eV on V)", "starting_structure": "a calculated one from the Alexandria database"}, "values": {"is_altermagnet": true, "largest_spin_moment_within_a_sphere_μB": 1.42, "wave_type": "d", "mean_splitting_in_the_top_1_eV_of_filled_states_eV": 0.094, "mean_splitting_in_the_bottom_1_eV_of_empty_states_eV": 0.077, "largest_splitting_in_those_filled_states_eV": 0.402, "is_clearly_below_other_sorts_of_order": true, "best_other_order_less_best_altermagnet_meV_per_magnetic_atom": 3.5}, "ground_state": {"method": "r²SCAN+U", "program": "dft", "energy_above_hull_meV_per_atom": 112, "magnetic_order": "antiferromagnetic"}, "notes_on_the_results": {"notes": ["In the calculated order, spins are parallel out to 2.73 Å, and opposed in all of the V2–V2 pairs at 3.69 Å and in all of the V1–V1 pairs at 3.71 Å. An element's sites are numbered as they come in the structure. The real crystal's pattern can be another.", "It is an altermagnet, of d-wave type. No translation or inversion takes one spin's atoms to the other's, but a twofold rotation does. So the two spins' bands are split, with a sign that changes across two surfaces through Γ. Of the orders that were searched, the best that isn't an altermagnet lies 3.5 meV per V higher. That compares the best order of each sort on the structure and k-points of the search's rougher runs, and so leaves out what each gains by relaxing. An order that alternates from cell to cell is no altermagnet. For each of the 5 distinct ways to double the cell, the one that is most like this order was also run, with no atom moved from this order's own relaxed structure. The lowest of those, which alternates across the (001) planes, lies 3.8 meV per V higher. The energy that is given for the best other order counts the lowest of the doubled cells too.", "The splittings leave out spin–orbit coupling, and are between each band and the same band of the other spin at its k-point. The largest splitting found in the top 1 eV of the filled states is 0.40 eV, between −0.49 and −0.08 eV from the valence top, at the zone-boundary point k = (0.5, 0.5, 0). Bands are paired in order of energy, which understates a splitting where they cross. Here k is in the reciprocal axes of the conventional cell.", "The remaining notes are on the crystal's structure and ground state.", "Another structure of this formula, one from the Materials Project in space group P-1, lies 111 meV per atom below the crystal."]}, "run_times": {"this_property": ["r²SCAN+U single point, 6 runs (spin-polarised): from 18 s (16 atoms, 128 k-points) to 77 s (32 atoms, 64 k-points) on 16 vCPUs (AMD EPYC), summing to 4.3 min."]}}